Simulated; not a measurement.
{"material": "amorphous SiO₂/largely crystalline HfO₂ with an oxide layer of 50% Bi and 50% Sn, at 3.6×10¹⁴ cations/cm²", "family": "thinner and thicker dipole layers between amorphous silica and largely crystalline hafnia", "design": {"dopant": "Bi", "codopant": "Sn", "share": 50, "cations": 4}, "added_cations_1e14_per_cm2": {"Bi": 1.81, "Sn": 1.81}, "method": "Learned potentials made this structure. NEP89 quenched the two films, and PET-MAD relaxed them, and then, with every mass set to 25 u, melted the middle of the stack at 5000 K, held it at 3200 K for 4.5 ps, cooled it to 1400 K in 9 ps and then to 100 K, and relaxed it. r²SCAN at 500 eV (PAW, Γ point, dipole correction) then relaxed it for up to 12 steps, towards 0.12 eV/Å. Atoms tagged 0 stayed where the potentials put them, and those tagged 2 moved as one body. The undoped stacks' and crystalline oxides' values were calculated beforehand in the DFT code, with the same PAW files. A threshold shift is the vacuum step of a blank, which is the same stack with a layer of HfO₂, less this stack's. The blank's layer has as many cations as this one. What HSE06 adds to the blank is taken from a blank with eight. No cell was tested for whether bonds still join the silica to the hafnia.", "check_against_measurements": "At this dose the method failed its check. With La, Al and Y, mean shifts from the blank were 0.165 V off, where predicting no shift gives 0.166, though the three came out in the measured order. From the stack with no layer, which wasn't the check's zero, they were 0.05 V off. The measured values were interpolated or scaled from other doses, and the other elements and quantities are unchecked at this one. No measured shift was compared for Bi. No measured shift was compared for Sn.", "limits": "There is no silicon channel, gate metal or fixed charge, and the layer was put at the interface by hand. The potentials have no explicit long-range electrostatics. PET-MAD's energies favour large dipoles more than r²SCAN's do, so it probably exaggerates differences between layers. The slab's free faces can set its gap. The melt's height is fixed by an assumed volume for each oxide, which the added thickness mostly repeats.", "note": "This is one small glass. Its step scatters from glass to glass by 0.6 to 1.2 V, depending on the layer, so only the mean of many is a prediction. A state's shares are as the DFT code divides it among the atoms, and another division would give other shares.", "zero_of_the_shifts": "The blank only adds HfO₂ to HfO₂, which should shift nothing, yet its vacuum step lies 0.21 ± 0.05 V from that of the stack with no layer, for an unknown cause. So the zero of these shifts is unsure by about that much, and those from the blank were mostly more negative than the measured ones. This layer's mean shift is negative from the blank and positive from the stack with no layer, so the calculation doesn't show which way it moves a threshold.", "threshold_shift_of_all_cells_V": {"mean": -0.192, "standard_error": 0.061, "cells": 123, "mean_from_the_stack_with_no_layer": 0.01}, "r2SCAN": {"vacuum_step_hafnia_less_silica_eV": -0.76, "slab_gap_eV": 1.521, "highest_filled_state_shares": {"Si": 0.0, "O": 0.95, "Hf": 0.03, "Sn": 0.01, "Bi": 0.0}, "lowest_empty_state_shares": {"Si": 0.02, "O": 0.57, "Hf": 0.01, "Sn": 0.38, "Bi": 0.01}, "threshold_shift_V": -0.574, "largest_force_left_eV_per_angstrom": 2.118, "dopants": {"Bi": {"effective_coordination_number": 4.05, "oxygen_bond_angstrom": 2.226, "share_of_its_oxygens_on_Si": 0.5, "share_of_its_oxygens_on_Hf": 0.6}, "Sn": {"effective_coordination_number": 4.33, "oxygen_bond_angstrom": 2.014, "share_of_its_oxygens_on_Si": 0.44, "share_of_its_oxygens_on_Hf": 0.44}}, "Si_O_Si_bridges": 44, "oxygens_on_one_Si": 8, "O_O_bonds": 0}, "structure_from_the_learned_potentials": {"cell_angstrom": [10.5, 10.5, 28.0], "elements": "Si O O Si Si O O O O Si O O O Si O Si O Si O O O O Si O Si Si Si Si O O Si O O O Si Si Si Si O O O O Si O O O Si O O O O O O O O Si O O O O O O O O O Si O Si O Si O Si O O O Hf O O Hf O Hf Hf Hf O O Hf Hf O Hf O O O Hf O Hf O O O O O Hf Hf O O Hf O Hf O O O O O O Hf Hf O O Hf O O O O O Hf O Hf O O O Hf O Hf O O O Hf Hf O O Hf O O O O O Sn Bi O O Sn O O Bi O O", "tags": "01111010111010101101110001110011001101001000010100111111110111100010000121221121212121122221121111212221221111211112212212112222221221121211212111111111111", "positions_angstrom": [[6.169, 8.598, 8.421], [0.264, 0.145, 11.872], [9.39, 3.188, 9.478], [9.677, 9.983, 10.912], [8.336, 4.988, 13.245], [3.147, 6.063, 6.661], [2.499, 5.004, 10.952], [7.966, 6.501, 5.918], [5.395, 8.174, 9.803], [7.981, 7.764, 12.035], [5.302, 4.713, 15.561], [3.481, 0.656, 8.081], [6.777, 4.608, 12.994], [1.668, 5.991, 7.352], [6.414, 8.088, 12.305], [1.436, 3.488, 6.052], [2.294, 9.547, 12.88], [0.958, 10.388, 13.344], [7.749, 8.847, 8.612], [4.199, 4.54, 13.233], [4.951, 1.162, 10.111], [1.499, 7.433, 11.315], [9.06, 3.06, 6.398], [9.16, 4.525, 7.042], [2.323, 1.757, 8.269], [9.991, 4.0, 10.734], [5.409, 4.657, 12.155], [1.501, 6.144, 10.344], [2.502, 4.258, 5.039], [5.231, 5.897, 5.261], [8.834, 7.866, 9.306], [9.052, 4.181, 12.014], [0.892, 1.212, 8.79], [1.892, 6.64, 8.831], [5.261, 7.546, 11.298], [4.149, 3.922, 14.797], [6.396, 6.218, 6.405], [2.374, 7.954, 12.578], [6.425, 4.864, 7.342], [9.197, 1.808, 7.431], [7.485, 8.976, 17.379], [5.918, 7.503, 7.261], [6.14, 3.351, 6.766], [2.119, 2.193, 6.716], [5.834, 2.175, 7.835], [3.117, 2.825, 9.253], [3.899, 4.96, 5.689], [3.92, 7.853, 12.116], [10.445, 3.09, 5.458], [4.702, 3.563, 6.016], [2.63, 4.144, 15.487], [1.426, 1.265, 14.002], [0.026, 5.475, 10.299], [0.752, 3.042, 11.045], [5.379, 5.957, 11.201], [4.134, 2.508, 10.536], [5.305, 3.507, 11.001], [9.134, 0.665, 9.927], [7.493, 2.953, 5.883], [4.527, 8.567, 17.341], [8.119, 7.115, 10.546], [10.06, 8.781, 9.846], [5.322, 9.977, 15.373], [9.209, 6.753, 8.249], [0.376, 6.528, 6.431], [5.028, 0.92, 8.5], [8.634, 9.25, 11.94], [9.854, 1.72, 8.914], [5.696, 10.062, 8.0], [9.309, 6.097, 6.801], [1.32, 4.409, 7.412], [2.007, 3.69, 11.844], [7.424, 10.26, 21.143], [3.942, 3.591, 17.585], [2.17, 2.524, 22.909], [5.674, 3.896, 21.433], [8.516, 6.619, 13.034], [2.188, 8.93, 19.128], [3.926, 6.479, 22.536], [0.326, 1.017, 17.19], [2.173, 3.894, 21.436], [5.78, 10.235, 17.542], [9.173, 9.146, 21.436], [5.72, 1.172, 18.996], [5.676, 5.334, 22.96], [7.473, 2.412, 18.778], [0.503, 7.477, 18.745], [7.422, 7.734, 20.952], [0.426, 6.481, 22.536], [0.421, 7.733, 20.952], [9.173, 7.775, 22.909], [5.734, 8.946, 19.34], [1.984, 10.291, 17.576], [5.675, 0.084, 22.959], [2.27, 4.91, 17.591], [7.167, 6.301, 17.055], [2.396, 9.047, 15.877], [9.165, 3.609, 19.375], [2.17, 7.774, 22.911], [0.318, 3.992, 17.248], [2.173, 9.145, 21.437], [7.425, 6.48, 22.535], [3.918, 7.733, 20.953], [1.205, 6.593, 16.939], [0.424, 1.231, 22.534], [0.423, 10.258, 21.146], [0.315, 2.479, 18.785], [1.39, 4.211, 13.204], [2.032, 1.205, 19.076], [9.282, 6.404, 18.522], [0.42, 2.482, 20.95], [3.112, 2.48, 11.793], [1.989, 7.178, 13.941], [8.928, 5.35, 16.686], [7.446, 7.512, 18.745], [9.173, 0.084, 22.959], [3.917, 2.482, 20.95], [5.69, 4.873, 17.55], [0.425, 5.01, 21.146], [2.174, 0.083, 22.96], [2.048, 3.684, 19.286], [5.671, 2.525, 22.905], [2.183, 6.327, 19.189], [4.007, 7.408, 18.886], [2.176, 5.332, 22.961], [3.924, 1.231, 22.534], [9.171, 2.525, 22.905], [3.924, 5.009, 21.146], [5.671, 7.775, 22.907], [9.174, 3.896, 21.434], [5.771, 3.656, 19.32], [7.424, 1.232, 22.532], [3.923, 10.258, 21.146], [9.173, 1.135, 19.158], [4.429, 2.332, 14.746], [5.673, 9.146, 21.435], [3.896, 2.126, 18.87], [7.419, 2.485, 20.949], [5.722, 6.349, 19.112], [9.108, 10.263, 17.736], [9.175, 5.334, 22.959], [9.192, 8.884, 19.324], [7.424, 5.011, 21.144], [3.829, 0.634, 17.4], [9.491, 6.898, 15.617], [0.673, 7.895, 15.406], [0.744, 3.115, 14.853], [7.503, 0.965, 17.205], [3.921, 6.13, 17.271], [5.002, 0.71, 13.76], [8.89, 4.49, 14.674], [0.22, 8.958, 17.266], [4.207, 8.042, 15.386], [7.485, 3.796, 17.293], [0.031, 9.457, 14.288]]}, "structure_after_r2SCAN": {"cell_angstrom": [10.5, 10.5, 28.0], "elements": "Si O O Si Si O O O O Si O O O Si O Si O Si O O O O Si O Si Si Si Si O O Si O O O Si Si Si Si O O O O Si O O O Si O O O O O O O O Si O O O O O O O O O Si O Si O Si O Si O O O Hf O O Hf O Hf Hf Hf O O Hf Hf O Hf O O O Hf O Hf O O O O O Hf Hf O O Hf O Hf O O O O O O Hf Hf O O Hf O O O O O Hf O Hf O O O Hf O Hf O O O Hf Hf O O Hf O O O O O Sn Bi O O Sn O O Bi O O", "tags": "01111010111010101101110001110011001101001000010100111111110111100010000121221121212121122221121111212221221111211112212212112222221221121211212111111111111", "positions_angstrom": [[6.169, 8.598, 8.421], [0.481, 0.201, 11.703], [9.476, 3.199, 9.495], [9.785, 9.994, 10.854], [8.465, 4.996, 13.255], [3.147, 6.063, 6.661], [2.611, 5.032, 10.89], [7.966, 6.501, 5.918], [5.409, 8.184, 9.801], [8.102, 7.801, 12.036], [5.327, 5.194, 15.434], [3.481, 0.656, 8.081], [6.901, 4.535, 13.069], [1.668, 5.991, 7.352], [6.546, 8.206, 12.26], [1.436, 3.488, 6.052], [2.55, 9.624, 12.755], [1.177, 10.452, 13.136], [7.749, 8.847, 8.612], [4.291, 4.74, 13.13], [4.974, 1.173, 10.118], [1.603, 7.464, 11.329], [9.06, 3.06, 6.398], [9.16, 4.525, 7.042], [2.323, 1.757, 8.269], [10.078, 4.004, 10.747], [5.589, 4.688, 12.136], [1.566, 6.169, 10.348], [2.502, 4.258, 5.039], [5.231, 5.897, 5.261], [8.872, 7.899, 9.276], [9.156, 4.15, 12.042], [0.892, 1.212, 8.79], [1.892, 6.64, 8.831], [5.421, 7.551, 11.289], [4.138, 4.378, 14.751], [6.396, 6.218, 6.405], [2.54, 7.969, 12.538], [6.425, 4.864, 7.342], [9.197, 1.808, 7.431], [7.64, 9.399, 17.211], [5.918, 7.503, 7.261], [6.14, 3.351, 6.766], [2.119, 2.193, 6.716], [5.834, 2.175, 7.835], [3.133, 2.82, 9.276], [3.899, 4.96, 5.689], [4.072, 7.748, 12.136], [10.445, 3.09, 5.458], [4.702, 3.563, 6.016], [2.634, 4.651, 15.416], [1.81, 1.307, 13.842], [0.098, 5.493, 10.354], [0.857, 3.064, 11.079], [5.691, 5.981, 11.191], [4.204, 2.548, 10.519], [5.382, 3.533, 10.999], [9.136, 0.68, 9.948], [7.493, 2.953, 5.883], [4.816, 8.942, 17.144], [8.222, 7.162, 10.552], [10.13, 8.816, 9.76], [5.144, 10.258, 15.03], [9.209, 6.753, 8.249], [0.376, 6.528, 6.431], [5.028, 0.92, 8.5], [8.873, 9.239, 11.983], [9.854, 1.72, 8.914], [5.696, 10.062, 8.0], [9.309, 6.097, 6.801], [1.32, 4.409, 7.412], [2.112, 3.764, 11.824], [7.592, 10.728, 21.006], [4.089, 4.038, 17.47], [2.338, 2.993, 22.771], [5.842, 4.364, 21.296], [8.57, 6.622, 13.024], [2.378, 9.352, 18.975], [4.094, 6.948, 22.399], [0.495, 1.417, 17.037], [2.342, 4.363, 21.298], [5.935, 10.658, 17.414], [9.341, 9.614, 21.298], [5.833, 1.584, 18.835], [5.845, 5.802, 22.822], [7.609, 2.828, 18.657], [0.638, 7.904, 18.701], [7.59, 8.202, 20.814], [0.594, 6.949, 22.399], [0.589, 8.201, 20.814], [9.342, 8.244, 22.772], [5.897, 9.411, 19.181], [2.126, 10.681, 17.47], [5.844, 0.552, 22.821], [2.417, 5.33, 17.523], [7.333, 6.686, 16.991], [2.564, 9.339, 15.755], [9.335, 4.086, 19.108], [2.339, 8.242, 22.774], [0.51, 4.312, 17.028], [2.341, 9.613, 21.3], [7.594, 6.949, 22.398], [4.087, 8.201, 20.815], [1.273, 6.955, 16.926], [0.592, 1.7, 22.396], [0.592, 10.727, 21.008], [0.468, 2.858, 18.686], [1.516, 4.365, 13.162], [2.2, 1.585, 18.932], [9.432, 6.836, 18.441], [0.588, 2.951, 20.812], [3.229, 2.517, 11.848], [2.131, 7.348, 13.972], [9.083, 5.668, 16.762], [7.563, 7.966, 18.632], [9.342, 0.552, 22.822], [4.085, 2.951, 20.812], [5.848, 5.303, 17.446], [0.594, 5.478, 21.009], [2.343, 0.551, 22.822], [2.182, 4.085, 19.14], [5.839, 2.994, 22.767], [2.376, 6.763, 19.077], [4.154, 7.895, 18.773], [2.345, 5.801, 22.823], [4.092, 1.7, 22.397], [9.339, 2.994, 22.768], [4.092, 5.477, 21.008], [5.84, 8.244, 22.77], [9.342, 4.365, 21.296], [5.94, 4.087, 19.159], [7.593, 1.7, 22.395], [4.091, 10.727, 21.008], [9.325, 1.568, 19.012], [4.319, 2.741, 14.884], [5.841, 9.615, 21.297], [4.031, 2.554, 18.756], [7.588, 2.953, 20.811], [5.819, 6.785, 18.967], [9.254, 10.68, 17.606], [9.343, 5.802, 22.822], [9.338, 9.328, 19.174], [7.593, 5.48, 21.006], [3.96, 1.064, 17.168], [9.664, 7.137, 15.504], [0.772, 8.187, 15.391], [0.745, 3.499, 14.907], [7.631, 1.382, 17.08], [4.006, 6.632, 17.076], [3.719, 0.965, 14.351], [9.193, 4.616, 14.684], [0.364, 9.346, 17.143], [4.275, 8.015, 15.362], [7.589, 4.182, 17.121], [0.22, 9.7, 14.159]]}, "run_times": ["melt and quench of 2 cells with the learned potential PET-MAD, 64 runs (155 atoms): 1,879 to 5,284 s each on 4 vCPUs (AMD EPYC, Intel Xeon).", "r²SCAN relaxation, 128 runs (155 atoms): 81 to 1,087 s each on 16 vCPUs (AMD EPYC, Intel Xeon).", "HSE06 single point, 4 runs (155 atoms): 502 to 830 s each on 16 vCPUs (AMD EPYC, Intel Xeon)."]}